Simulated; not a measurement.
{"step": "Ti(CH3)Cl3* → Ti(CH2)Cl3* + H*", "covered_by": "Ti*, 24 in the cell, or 17.6 a nm²", "face": "C54-TiSi₂(111)", "about": "Part of a network of reactions for the thermal atomic layer deposition of TiSi2 on itself. The slab was cut from the crystal at rev-vdW-DF2's lattice (a = 4.805, b = 8.267, c = 8.541 Å), and is 6.9 Å thick, with its lowest 42% of atoms held and Si outermost. In rev-vdW-DF2 it had the lowest surface energy of 26 endings of 9 low-index faces that aren't polar, each in its smallest cell, at chemical potentials midway between those of the film's equilibria with its two neighbouring solids. In rev-vdW-DF2's tests of this slab with Cl, CO and an adatom, a finer k-mesh than the energies' moved an energy of adsorption by up to 0.01 eV (1.1%), a wider cell (where the site was the same) by 0.006 eV (0.5%), and more held layers by 0.04 eV (3.5%), where the percentages are of those energies' mean size. The film is taken to be this form of the crystal, though it may grow in another, or be amorphous.", "method": "Plane-wave PAW DFT in our DFT code. rev-vdW-DF2 made the structures and vibrations, from starts that learned potentials proposed, and r²SCAN+rVV10, optB88-vdW and RPBE are single points on those structures. optB88-vdW is close kin to rev-vdW-DF2, so their agreement shows little. RPBE has no dispersion, so it binds large fragments too weakly, to the slab and to each other. A star marks what is adsorbed. Energies are electronic, with no zero-point energy unless they say so. PET-MAD ran with D3 dispersion. The slab is Ti24Si48, with its lowest 30 atoms held, in a cell of 1.36 nm² by 25 Å, with a dipole correction. Its k-mesh is 2×2 shifted for structures and 3×3 for energies, which are extrapolated from a Gaussian smearing of 0.2 eV. Each energy had a search for lower electronic states. rev-vdW-DF2's also tested for a magnet, and the other methods have spin only where it found one. In a bond or a structure the slab's atoms are marked (s) and the layer's (l), and z is from the slab's highest atom under the layer alone. Atoms count as bonded within 1.22 times the sum of their covalent radii plus 0.1 Å, and hollows of different stacking aren't told apart. Wavenumbers are with the slab held still, so by the reduced mass the stretch of a bond to one of its atoms is too low, by up to about half where that atom is much the lighter. The layer is held still too, so the stretch of a heavy atom's bond to one of its light atoms can be several times too low. The layer serves as the surface. Its atoms stay near their places in the lowest arrangement found in which all touch the slab, and none of the slab's moves by over about 1.8 Å. Each energy is taken against that layer alone. Whatever the equation names is added to the whole layer. Whether such a layer would form, or last at a process's temperature, isn't tested here. Each reactant and product is at its lowest found, in a cell of its own with the whole layer.", "the_layer_alone_in_rev-vdW-DF2": {"copies_by_their_bonds": {"Ti to 2 Si": 6, "Ti to 1 Si": 6, "Ti to 4 Si and 2 Ti": 6, "Ti to 3 Si and 1 Ti": 6}, "contacts_of_bonding_length_between_copies": {"Ti–Ti": 78}, "it_rebuilds_the_face": "It moves atoms of the slab by up to about 0.9 Å."}, "search": "The learned potential PET-MAD began 18 scans and 40 guesses with the bonds half made, and refined the lowest. DFT tried 3 of its lowest paths, and a lower one may exist. Moves between sites are taken to be faster than the step.", "known_errors": ["Against 15 barriers of small molecules on Ru, Rh, Ir and NiAl, derived from measurements (three are those of functionals that match molecular beams, one of them RPBE), the mean absolute error was 0.41 eV (46% of the mean size) in rev-vdW-DF2, 0.50 (55%) in r²SCAN+rVV10, 0.35 (39%) in optB88-vdW and 0.16 (18%) in RPBE. On average rev-vdW-DF2 put the 7 from the gas 0.56 eV (77%) too low, the 5 splittings on the surface 0.29 eV (31%) too low and the 3 recombinations 0.28 eV (22%) too high. In rev-vdW-DF2, 29 differences between them of over 0.2 eV (0.87 on average) were 58% off, and 86% had the right sign. So rev-vdW-DF2 missed our pass mark (0.2 eV and 25%, with differences under 50% off and 85% right in sign). RPBE met it. Trends between faces are barely tested. No measured case had a halogen, a precursor or a large ligand, or was on Mo or a silicide.", "In all 26 whole reactions that were checked against tabulated enthalpies (of metal halides, carbonyls and RuO₄), all four methods put the way from the gaseous precursor to the film too far uphill, by a mean 1.6 to 1.9 eV a molecule (47% to 57% of the mean size). Their spread doesn't show this error, and how it's shared among the steps is unknown.", "That check is of clean faces. Among spectators only two values were checked, water's binding among O on Ru and CO's barrier to burning among O on Rh (with 0.44 of a layer, against the measured 0.5), and the mean absolute error was 0.18 eV (20% of the mean size) in rev-vdW-DF2, 0.33 (37%) in r²SCAN+rVV10, 0.18 (21%) in optB88-vdW and 0.27 (30%) in RPBE. These are too few for a pass.", "A lower arrangement may exist. A fragment that is no step's reactant has seldom had such a start.", "Of 161 random states and tops on covered faces, a search twice as long from another seed found one lower by over 0.1 eV for 29 (18%), by 1.12 eV at most, and only a higher one for 25. It found one for 1 of the 2 that had none.", "In 14 random cases with no spin in the narrower cells, VASP's r²SCAN+rVV10 gave the saddles' heights over their two ends within 0.008 eV of this program's on average (1.0% of their mean size), and 0.04 eV at worst."], "outcome": "The top is a saddle that was converged on DFT's forces, with a negative curvature along its mode. DFT relaxations from its two sides gave the structures before and after it. Those could stop at 0.05 eV/Å, so either may be a shelf and no true minimum.", "top_above_the_reactants_eV": {"covered": {"rev-vdW-DF2": 0.39, "r²SCAN+rVV10": 0.39, "optB88-vdW": 0.44, "RPBE": 0.44, "range": "0.05 eV, 12% of their mean size (0.05 eV without RPBE)"}}, "top_above_the_free_molecule_eV": {"covered": {"rev-vdW-DF2": -5.13, "r²SCAN+rVV10": -5.3, "optB88-vdW": -5.06, "RPBE": -3.21, "range": "2.09 eV, 45% of their mean size (0.24 eV without RPBE)", "signs": "agree"}, "clean": {"rev-vdW-DF2": -0.13, "r²SCAN+rVV10": -0.12, "optB88-vdW": -0.06, "RPBE": 1.32}}, "rise_of_the_top_from_the_clean_face_eV": {"rev-vdW-DF2": -5.0, "r²SCAN+rVV10": -5.17, "optB88-vdW": -5.0, "RPBE": -4.53, "range": "0.64 eV, 13% of their mean size (0.17 eV without RPBE)", "signs": "agree"}, "rates": {"about": "By transition-state theory, at kT/h over the highest in free energy of the top and the two sides, with no tunnelling, diffusion or count of equivalent paths. Where two fragments meet, a constant is per site, and is to be multiplied by both coverages. The adsorbate's atoms vibrate harmonically on a rigid slab, with imaginary modes and those under 50 cm⁻¹ raised to that, which understates the entropy of what is loosely bound. They leave out the layer's own vibrations and the entropy of its arrangements. The products apart have no energy here, so no rise to them is counted.", "°C": [200, 300, 400], "forward": {"rev-vdW-DF2_zero_point_change_to_the_top_eV": -0.13, "rev-vdW-DF2_prefactor_over_the_top_at_300_°C_per_s": "4.1e+12", "log10_rate_constant_per_s": {"rev-vdW-DF2": [9.8, 10.3, 10.7], "r²SCAN+rVV10": [9.8, 10.3, 10.7], "optB88-vdW": [9.3, 9.9, 10.3], "RPBE": [9.3, 9.9, 10.4], "range": [0.5, 0.4, 0.4], "range_without_RPBE": [0.5, 0.4, 0.4]}}, "from_the_gas": {"about": "Of an ideal gas that is trapped at every collision, and then either leaves or takes this step, on 15 sites a nm².", "collisions_per_site_and_s_at_10_Pa": [6200.0, 5600.0, 5200.0], "log10_chance_per_collision": {"rev-vdW-DF2": [0.0, 0.0, 0.0], "r²SCAN+rVV10": [0.0, 0.0, 0.0], "optB88-vdW": [0.0, 0.0, 0.0], "RPBE": [0.0, 0.0, 0.0], "range": [0.0, 0.0, 0.0], "range_without_RPBE": [0.0, 0.0, 0.0]}}}, "in_rev-vdW-DF2": {"apart": {"Ti(CH3)Cl3*": "Ti to 6 Ti; C to 1 Ti; Cl to 2 Ti (×2); Cl to 4 Ti", "H*": "H to 3 Ti"}, "along_the_path": {"before": {"eV_against_the_top_on_the_structures_mesh": -0.28, "parting_C2–H4_Å": 1.12, "bonded": "Ti to 6 Ti; C to 2 Ti; Cl to 4 Ti; Cl to 1 Ti; Cl to 2 Ti"}, "top": {"eV_against_the_top_on_the_structures_mesh": 0.0, "parting_C2–H4_Å": 1.42, "bonded": "Ti to 6 Ti; C to 2 Ti; H to 2 Ti; Cl to 4 Ti; Cl to 1 Ti; Cl to 2 Ti"}, "after": {"eV_against_the_top_on_the_structures_mesh": -0.59, "parting_C2–H4_Å": 2.26, "bonded": "Ti to 6 Ti; C to 2 Ti; H to 3 Ti; Cl to 4 Ti; Cl to 1 Ti; Cl to 2 Ti"}}, "at_the_top": {"bonds_to_the_slab_Å": {"Ti1–Ti(l)": [2.75, 2.87, 3.01, 3.02, 3.03, 3.25], "C2–Ti(l)": [2.17, 2.37], "H4–Ti(l)": [1.89, 1.97], "Cl6–Ti(l)": [2.56, 2.61, 2.67, 2.74], "Cl7–Ti(l)": [2.37], "Cl8–Ti(l)": [2.52, 2.56]}, "own_bonds_Å": {"Ti1–C2": 2.2, "C2–H3": 1.11, "C2–H5": 1.12, "Ti1–Cl6": 2.65, "Ti1–Cl7": 2.48, "Ti1–Cl8": 2.55}, "bader_charge_e": -2.38, "bader_charges_e": {"Ti1": 0.97, "C2": -0.79, "H3": 0.02, "H4": -0.29, "H5": -0.01, "Cl6": -0.82, "Cl7": -0.7, "Cl8": -0.76}, "work_function_eV": {"the_layer_alone": 3.52, "with_it": 3.73}, "moment_of_the_cell_μB": {"the_layer_alone": 4.54, "with_it": 1.12}, "wavenumbers_cm-1": "917i 84 99 109 130 149 153 165 185 191 207 238 251 275 371 429 470 582 835 1159 1306 1444 2728 2892", "structure_Å": "Ti1 0.00 0.00 3.35; C2 -0.85 -1.98 3.79; H3 -0.53 -2.49 4.72; H4 -1.14 -3.12 3.00; H5 -1.92 -1.69 3.98; Cl6 2.34 -1.21 3.60; Cl7 -1.81 0.97 4.75; Cl8 1.50 1.93 4.10; Ti(l) -2.10 -1.91 1.77; Ti(l) 0.81 2.01 1.67; Ti(l) 0.63 -2.80 2.43; Ti(l) -2.65 1.17 2.54; Ti(l) -1.09 0.36 0.55; Ti(l) 1.67 -0.57 1.10; Ti(l) 3.80 -1.99 1.65; Ti(l) 3.34 1.10 2.52"}}, "doubts": ["Some of these results are doubtful; see the notes after them."], "notes_on_the_results": {"doubts": ["Ti(CH3)Cl3* had the program's warning on its electronic state: changed order.", "On PET-MAD 60 of 112 starts of Ti(CH3)Cl3* broke up, so it may split as it lands. Its state is only the lowest that stayed whole.", "H* had the program's warning on its electronic state: changed order.", "The top had the program's warning on its electronic state: changed order."]}, "run_times": ["a search for a fragment's layers with the learned potential PET-MAD (104 atoms): 3,936 s on 16 vCPUs (AMD EPYC).", "anneals by molecular dynamics, and relaxations with a learned potential, and not DFT (96 atoms): 111 s on one shared H100.", "relaxations with a learned potential, and not DFT (96 atoms): 1 s on one shared H100.", "rev-vdW-DF2 relaxation of a slab in our DFT code, 5 runs (96 atoms): 233 to 412 s each on 16 vCPUs (AMD EPYC, Intel Xeon).", "rev-vdW-DF2 single point on a slab in our DFT code, with a search for lower electronic states, 3 runs (96 atoms): 204 to 1,617 s each on 16 vCPUs (AMD EPYC, Intel Xeon).", "a search for a fragment's poses with the learned potential PET-MAD (104 atoms): 2,178 s on 16 vCPUs (Intel Xeon).", "a search for a step's saddles with the learned potential PET-MAD (104 atoms): 1,121 s on 16 vCPUs (Intel Xeon).", "rev-vdW-DF2 search for a saddle and its ends in our DFT code, with the learned potential PET-MAD choosing the steps (104 atoms): 1,451 s on 16 vCPUs (AMD EPYC).", "r²SCAN+rVV10 single point on a slab in our DFT code, with a search for lower electronic states (96 atoms): 794 s on 16 vCPUs (Intel Xeon).", "optB88-vdW single point on a slab in our DFT code, with a search for lower electronic states (96 atoms): 272 s on 16 vCPUs (AMD EPYC).", "RPBE single point on a slab in our DFT code, with a search for lower electronic states (96 atoms): 392 s on 16 vCPUs (Intel Xeon).", "rev-vdW-DF2 single point on a slab in our DFT code, with a search for lower electronic states (104 atoms): 423 s on 32 vCPUs (AMD EPYC).", "r²SCAN+rVV10 single point on a slab in our DFT code, with a search for lower electronic states (104 atoms): 840 s on 32 vCPUs (AMD EPYC).", "optB88-vdW single point on a slab in our DFT code, with a search for lower electronic states (104 atoms): 291 s on 32 vCPUs (AMD EPYC).", "RPBE single point on a slab in our DFT code, with a search for lower electronic states (104 atoms): 221 s on 32 vCPUs (AMD EPYC).", "rev-vdW-DF2 force constants of an adsorbate by finite differences in our DFT code, 2 runs (104 atoms): 639 to 859 s each on 16 vCPUs (AMD EPYC)."]}